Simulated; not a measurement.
{"formula": "Ag2CuF5", "space_group": "Pbam", "property": "magnetocrystalline anisotropy and orbital moments", "method": {"name": "r²SCAN with spin–orbit coupling, by second variation with a local stand-in for r²SCAN's exchange–correlation kernel in the spins' response", "program": "dft", "known_error": "On 20 ferromagnetic metals in our tests, given their measured structures and orders, it had the measured easy direction for 15 and the anisotropy constant within a factor of two for 10, but another order can reverse its sign."}, "notes": ["These values belong to the calculated collinear order, which may well not be the real one, and another order would have others.", "The finest k-mesh has 1,600 points, with 113 empty bands and a smearing of 0.1 eV.", "An element's sites are numbered as they come in the structure.", "The remaining notes are on the crystal's structure and ground state.", "r²SCAN+U can choose the wrong magnetic order, or give one to a crystal that really has none."], "caution": "The crystal's structure or ground state is in some doubt; see the notes after the results.", "values": {"anisotropy_constant_MJ_per_m3": null}, "structure": {"cell": {"a": 6.45, "b": 9.27, "c": 3.245}, "sites": [["Ag", "4g", 0.0222, 0.3283, 0], ["Cu", "2b", 0, 0, 0.5], ["F", "2d", 0, 0.5, 0.5], ["F", "4g", 0.1626, 0.0837, 0], ["F", "4h", 0.1478, 0.8225, 0.5]], "relaxed_in": "r²SCAN+U (U = 3 eV on Cu)", "starting_structure": "a calculated one from the Alexandria database"}, "ground_state": {"method": "r²SCAN+U", "program": "dft", "energy_above_hull_meV_per_atom": 42, "magnetic_order": "ferromagnetic"}, "notes_on_the_results": {"notes": ["None of the figures below is given as a value, since it is an oxide or a halide that comes out as a metal, which is often false and then spoils the anisotropy.", "Spin–orbit coupling is added to the collinear state by second variation. In r²SCAN the spin moments within atomic spheres are Ag 0.25, Cu 0.90, F1 0.16, F2 0.11, F3 0.11 μB. This calculation leaves out the U, so its moments and gap differ from the ground state's. The net spin moment gives μ₀M = 0.24 T.", "The easiest direction comes out as b. Spins along c cost 0.68 meV per magnetic atom more, and along a, the hardest, 0.84. The barrier between the first two is K = 1.11 MJ/m³, to within about 0.06 from the k-points and their smearing.", "Orbital moments within atomic spheres, in second variation, with the spins along b and then along c, and positive where parallel to the atom's spin: Ag 0.064 and 0.063; Cu 0.055 and 0.072; F1 −0.006 and −0.004; F2 −0.002 and −0.002; F3 −0.002 and −0.003 μB.", "The remaining notes are on the crystal's structure and ground state.", "The crystal comes out as a metal with its U, which suits insulators: a U favours moments, and an order of charges or orbitals that would open a gap can be missed."]}, "run_times": {"this_property": ["r²SCAN single point with force-theorem magnetic anisotropy, 2 runs (16 atoms, 200 k-points, spin-polarised): 59 s and 3.0 min (1,600-point k-mesh for the non-self-consistent bands) on 16 vCPUs (AMD EPYC).", "pymatgen, Ewald sums of magnetic dipoles: 1 s on 4 vCPUs (AMD EPYC).", "Together these used 64 vCPU-minutes."]}}